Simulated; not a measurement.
{"formula": "TlLaGeSe4", "space_group": "Pbca", "property": "point defect", "of": {"defect": "F on Se's site", "site": ["Se", "8c", 0.0331, 0.685, 0.0015]}, "method": {"name": "HSE06 supercell at one k-point, with the atoms held where r²SCAN+rVV10 left them after a search in PBEsol, and corrected for its size", "program": "VASP 6.6.1, with our DFT code for the band gap and the permittivities, and pydefect 0.10.1 for the correction"}, "notes": ["Only the nearest neighbours are listed, so longer bonds may be left out.", "The remaining notes are on the crystal's structure and ground state.", "The gap in r²SCAN+rVV10 is typically 20 to 30% too narrow, by our tests.", "With spin–orbit coupling a gap in r²SCAN+rVV10 is usually too narrow, so it needn't be nearer the real one than the gap without."], "caution": "The crystal's structure or ground state is in some doubt; see the notes after the results.", "structure": {"cell": {"a": 7.132, "b": 19.116, "c": 11.54}, "sites": [["Tl", "8c", 0.1695, 0.1969, 0.2476], ["La", "8c", 0.2277, 0.0664, 0.8935], ["Ge", "8c", 0.2158, 0.1134, 0.5564], ["Se", "8c", 0.0331, 0.685, 0.0015], ["Se", "8c", 0.0726, 0.5844, 0.4069], ["Se", "8c", 0.0932, 0.6605, 0.7031], ["Se", "8c", 0.1232, 0.0047, 0.6411]], "relaxed_in": "r²SCAN+rVV10", "starting_structure": "a measured one from the Crystallography Open Database"}, "values": {"host_band_gap_eV": 1.99, "stable_charges": [1, -1], "transition_levels": [{"charges": "+1/-1", "above_valence_band_eV": 1.02, "below_conduction_band_eV": 0.97}]}, "ground_state": {"method": "r²SCAN+rVV10", "program": "our DFT code", "energy_above_hull_meV_per_atom": 0, "magnetic_order": "none"}, "notes_on_the_results": {"notes": ["Charges from +1 to −1 were calculated, in a supercell of 112 atoms whose images lie 13.6 Å apart. There, at one mean-value k-point, away from Γ, VASP relaxed twelve defect structures with PBEsol, and then, with r²SCAN+rVV10, the best at each charge that the defect held. A relaxation stops, often at its first step in the second functional, once it is predicted to gain under 4 meV more in the first or 8 meV in the second, and that gain is counted. One that runs out of steps may have up to 50 meV left. The size correction (after Kumagai and Oba) uses a static permittivity taken as 14.4 to 19.1 by axis. In our DFT code's perturbation theory with r²SCAN a polar vibration is too near zero in frequency to fix the permittivity, and that vibration is taken as real and very soft. Of three sites it is on the one that is lowest at a charge of +1, by 0.11 and 0.12 eV in PBEsol. Its other charges were started only there, and on another site its levels may differ. Of the four sites that Se has, only three were calculated.", "VASP then ran HSE06 on four of the defect's structures and on the perfect cell, with the atoms held. Those are the states that were stable in r²SCAN or might become so, and the hybrid hasn't tested any other charge. The valence-band top is the perfect cell's highest level, moved by r²SCAN's step from its k-point to the true top, and the gap of 2.0 eV is HSE06's by our DFT code. These values leave out spin–orbit coupling, which narrows the ground state's gap by 0.13 eV.", "As the Fermi level rises through the gap, the defect's charge goes from +1 to −1. (+1/−1) lies 1.02 eV above the valence-band top and 0.97 eV below the conduction-band bottom. It takes more than one electron at once (negative U), and there the charge 0 lies 0.33 eV higher.", "Counting from the valence-band top, the study from r²SCAN+rVV10's energies, in the same gap, has (+1/−1) at 0.90 eV.", "At a charge of +1, it has 1 Ge at 1.90 Å and 1 La at 2.50 Å, where Se had 1 Ge at 2.34 Å and 1 La at 3.10 Å, and lies 0.9 Å off the site. At a charge of −1, it has 1 La at 2.17 Å, where Se had 1 Ge at 2.34 Å and 1 La at 3.10 Å (of which 1 Ge is now 3.09 Å away), and lies 1.3 Å off the site.", "The remaining notes are on the crystal's structure and ground state.", "The ground state's band edges weren't searched for again with spin–orbit coupling, so its gap with that may be too wide."], "on_the_method": {"known_error": "Twenty donors' levels were 0.13 eV from measured ones on average, but the eight deeper than 0.1 eV were 0.3 off and the worst 1.2."}}, "run_times": {"this_property": ["Our DFT code, r²SCAN single point (56 atoms, 6 k-points): 1.7 min on 4 vCPUs (Intel Xeon).", "Our DFT code, r²SCAN single point (56 atoms, 30 k-points): 59 s on 16 vCPUs (Intel Xeon).", "Our DFT code, r²SCAN single point with band energies, 5 runs (56 atoms): from 33 s (6 k-points, bands at 23 k-points) to 1.8 min (6 k-points, bands at 42 k-points) on 16 vCPUs, summing to 4.8 min.", "Our DFT code, HSE06 single point with band energies (56 atoms, 4 k-points, bands at 3 k-points): 17 min on 32 vCPUs (Intel Xeon).", "Our DFT code, r²SCAN DFPT Γ-point phonons, permittivity and Born charges with their ground state (56 atoms, 12 k-points, further k-points of its own for the field's response): 16 min on 16 vCPUs (Intel Xeon).", "pydefect, finite-size charge corrections, 17 runs: 2 to 9 s each on 4 vCPUs, summing to 45 s.", "Its runs, timed or not, include those on the perfect crystal, and the semilocal search for the defect's structures."]}}